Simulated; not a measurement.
{"formula": "LaSbS2Br2", "space_group": "P2_1/c", "property": "point defect", "of": {"defect": "S on Br's site", "site": ["Br", "4e", 0.4223, 0.1208, 0.3685]}, "method": {"name": "r²SCAN+rVV10 supercell at one k-point, searched from several starting structures in PBEsol, corrected for its size, and set against HSE06's band edges", "program": "VASP 6.6.1, with our DFT code for the band edges and the permittivity, and pydefect 0.10.1 for the correction"}, "notes": ["The remaining notes are on the crystal's structure and ground state.", "The gap in r²SCAN+rVV10 is typically 20 to 30% too narrow, by our tests."], "caution": "Some of these results are doubtful; see the notes after them.", "values": {"host_band_gap_eV": 2.99, "stable_charges": [1, -1], "transition_levels": [{"charges": "+1/-1", "above_valence_band_eV": 1.08, "below_conduction_band_eV": 1.91}], "formation_energy_with_fermi_level_at_valence_band_top_eV": {"+1": -0.12, "-1": 2.03}, "formation_energy_with_fermi_level_in_mid_gap_eV": 0.53, "growth_for_these_energies": {"favours_the_defect": "most", "chemical_potentials_from_elements_at_0_K_eV": {"S": -0.24, "Br": -1.08}, "in_equilibrium_with": ["Br₂ gas at 1000 K and 1 bar", "solid Sb₂S₃ from the Materials Project", "solid La₂SbS₅Br from the Materials Project"]}, "opposite_growth": {"chemical_potentials_from_elements_at_0_K_eV": {"S": -0.53, "Br": -1.1}, "in_equilibrium_with": ["elemental Sb", "solid LaBr₃ from the Materials Project", "solid Sb₂S₃ from the Materials Project"], "adds_to_formation_energy_eV": 0.26}}, "structure": {"cell": {"a": 8.796, "b": 9.226, "c": 17.235, "beta": 104.43}, "sites": [["La", "4e", 0.1125, 0.1307, 0.2354], ["La", "4e", 0.3775, 0.6239, 0.256], ["Sb", "4e", 0.2277, 0.6584, 0.9462], ["Sb", "4e", 0.2328, 0.0464, 0.9569], ["S", "4e", 0.0287, 0.6498, 0.4492], ["S", "4e", 0.1613, 0.6699, 0.8017], ["S", "4e", 0.1644, 0.0703, 0.8121], ["S", "4e", 0.4262, 0.6481, 0.4483], ["Br", "4e", 0.0532, 0.617, 0.1261], ["Br", "4e", 0.3375, 0.5668, 0.6573], ["Br", "4e", 0.3419, 0.1801, 0.6647], ["Br", "4e", 0.4223, 0.1208, 0.3685]], "relaxed_in": "r²SCAN+rVV10", "starting_structure": "a measured one from the Crystallography Open Database"}, "ground_state": {"method": "r²SCAN+rVV10", "program": "our DFT code", "energy_above_hull_meV_per_atom": 0, "magnetic_order": "none"}, "notes_on_the_results": {"notes": ["Charges from +1 to −1 were calculated, in a supercell of 96 atoms whose images lie 12.7 Å apart. There, at one mean-value k-point, away from Γ, VASP relaxed eleven defect structures with PBEsol, and then, with r²SCAN+rVV10, the best at each charge that the defect held. A relaxation stops, often at its first step in the second functional, once it is predicted to gain under 4 meV more in the first or 8 meV in the second, and that gain is counted. One that runs out of steps may have up to 50 meV left. The size correction (after Kumagai and Oba) uses a static permittivity of 9.7 to 13.4 by axis. Of three sites it is on the one that is lowest at a charge of −1, by 0.01 and 0.08 eV in PBEsol. Its other charges were started only there, and on another site its levels may differ. Of the four sites that Br has, only three were calculated.", "Aligned by the mean electrostatic potential, HSE06's valence-band top lies 0.31 eV below r²SCAN+rVV10's, and its conduction-band bottom 0.23 eV above r²SCAN+rVV10's, whose gap is 2.46 eV with the supercell's settings. These values leave out spin–orbit coupling, which narrows the ground state's gap by 0.07 eV. Unless it is said below, a deep level stays put while those edges move, so its depth changes by that edge's shift.", "The level (+1/−1) takes more than one electron at once (negative U), and there the charge 0 lies 0.39 eV higher with its hole self-trapped (and its self-interaction taken out).", "At a charge of −1, it has 1 Sb at 2.51 Å, 2 La at 3.01 to 3.09 Å, 3 S at 3.37 to 3.93 Å and 2 Br at 3.57 to 3.79 Å, where Br had 2 La at 3.09 Å, 3 S at 3.53 to 3.77 Å, 1 Sb at 3.54 Å and 2 Br at 3.60 to 3.67 Å, and lies 0.3 Å off the site, and one Sb atom has moved 0.8 Å towards the defect's site. At a charge of +1, it has 2 S at 2.07 to 3.70 Å, 2 La at 2.91 to 3.14 Å, 1 Sb at 3.40 Å and 2 Br at 3.52 to 3.82 Å, where Br had 2 La at 3.09 Å, 3 S at 3.53 to 3.77 Å, 1 Sb at 3.54 Å and 2 Br at 3.60 to 3.67 Å (of which 1 S is now 4.08 Å away), and lies 0.4 Å off the site, and one S atom has moved 1.1 Å towards the defect's site.", "The following capture's numbers are only for information, and aren't settled, since one of its two states is never stable. At a charge of 0 the defect can capture an electron from the conduction-band bottom, which frees 2.30 eV. The atoms then move, by 4.5 amu^½ Å in mass-weighted distance, and give 0.38 eV to phonons, so the emission peaks at 1.91 eV. Of that relaxation, 0.13 eV is the correction for the cell's size, mostly for the ions' polarisation beyond it. The motion and its forces are only those within the cell. By the forces that set off that motion, the phonons' mean energy is 26 meV, and so the Huang–Rhys factor is 15. That makes the band 0.23 eV wide at half its height in the cold, and 0.34 eV at 300 K. The two states' parabolas cross 2.4 eV up, which is the classical barrier to capture without light. Any error in HSE06's gap passes into these energies. This capture is at the level (0/−1), 0.69 eV above the valence-band top and 2.30 eV below the conduction-band bottom. That isn't among the levels above, since the state at a charge of 0 misses being stable by 0.39 eV where it comes nearest. In that state the hole traps itself. 25% of its orbital is on one S, with 19% on one Sb and 24% in all on two more S nearby. The first S's bond to Sb, of 2.42 Å, shortens by 0.05 Å, and its bond to La, of 2.97 Å, lengthens by 0.05 Å.", "Not every starting structure settled in the search for a distortion that traps a hole at a charge of −1, so a lower state at a charge of 0 may have been missed.", "With the Fermi level at the valence-band top, the formation energy is 1.34 eV at a charge of 0. By these runs that charge is never stable.", "Br₂ is taken as no richer than at 1000 K and 1 bar, and all else is at 0 K. With the Fermi level less than 0.12 eV above the valence-band top, or less than 0.96 eV below the conduction-band bottom, its energy is below zero, so it would form until it had pushed the Fermi level back.", "Only the nearest neighbours are listed, so longer bonds may be left out. HSE06 often makes so wide a gap too narrow, by a few tenths of an eV or, in the widest, by over 2 eV, so levels may lie further from one edge or both than is given, and one just inside the true gap may be missed. The edges' error also passes into the formation energies of charged states, and of those with a shallow or localised carrier."], "on_the_method": {"known_error": "This sort of defect wasn't checked systematically, but donors' levels deeper than 0.1 eV were 0.4 eV from measured ones on average, and anion vacancies' 0.6 eV; formation energies were 0.5 eV off for Schottky and Frenkel pairs, nearly all in halides, and a like calculation of neutral oxygen vacancies was 0.8 eV off."}}, "run_times": {"this_property": ["Our DFT code, r²SCAN single point, 2 runs (48 atoms): 24 s (36 k-points) and 37 s (12 k-points) on 16 vCPUs.", "Our DFT code, r²SCAN single point with band energies, 2 runs (48 atoms, 12 k-points): 36 s (bands at 38 k-points) and 37 s (bands at 37 k-points) on 16 vCPUs (AMD EPYC).", "Our DFT code, HSE06 single point with band energies (48 atoms, 4 k-points, bands at 3 k-points): 15 min on 32 vCPUs (Intel Xeon).", "Our DFT code, r²SCAN single point with band energies (48 atoms, 16 k-points, bands at 4 k-points): 39 s on 16 vCPUs (Intel Xeon).", "Our DFT code, r²SCAN DFPT Γ-point phonons, permittivity and Born charges with their ground state (48 atoms, 12 k-points, further k-points of its own for the field's response): 15 min on 16 vCPUs (Intel Xeon).", "pydefect, finite-size charge corrections, 18 runs: 2 to 5 s each on 4 vCPUs (AMD EPYC), summing to 52 s.", "Its runs, timed or not, include those on the perfect crystal, and any on an element, but not those behind its hull of competing phases."]}}